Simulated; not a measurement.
{"formula": "CaMgAg4", "space_group": "C2/m", "property": "optical response and colour of a metal", "method": {"name": "r²SCAN", "program": "dft", "known_error": "In our tests on 21 metals, its reflectance near 633 nm missed the measured one by 4 percentage points in the median, but by 19 to 28 in copper, TiN and AuAl₂, and in an earlier test by 38 in VN."}, "notes": ["The spectrum is that of independent particles, without local fields or spin–orbit coupling. The free electrons' damping isn't calculated, but taken as 0.1 eV. The transitions between bands are smeared by 0.1 eV, and their lifetimes, which would smooth peaks and dips, are left out.", "A reflectance is a flat surface's at normal incidence, and the colour is that of its mirror reflection in daylight. They and ε are means over polarisations. The film is free-standing and has that mean ε, and the sunlight is AM1.5G. The sphere is far smaller than the wavelength, and a value for a range is a mean over photon energy.", "r²SCAN puts the filled d bands of Ag too high, so any transitions from them begin too low, in a true metal by some tenths of an eV.", "The lowest plasmon is taken as the first energy at which ε₁ rises through zero with an ε₂ under 2, or under 5 if that zero is sharp. The strongest peak of energy loss can lie far higher. Over 8 eV ε₁ often grazes zero, so the plasmon can be many eV wide, and another zero could have counted. Its energy hasn't been tested against measurement."], "values": {"unscreened_plasma_energy_of_free_electrons_eV": 6.1, "least_unscreened_plasma_energy_over_polarisations_eV": 5.67, "polarisation_of_plasmon_and_onset": "in the direction in which the crystal conducts best", "lowest_plasmon_eV": 9.2, "interband_onset_eV": null, "reflectance_percent": {"450 nm": 65, "550 nm": 75, "633 nm": 79, "650 nm": 80}, "permittivity_at_633_nm": {"ε1": -14, "ε2": 8.2}, "interband_ε2": {"0.5 eV": 60, "0.75 eV": 49, "1 eV": 41, "1.25 eV": 25, "1.5 eV": 14, "2 eV": 7.6, "3 eV": 4.1, "5 eV": 3.8}, "plasmonic_quality_−ε1/ε2_at_633_nm": 1.8, "colour_CIELAB": {"L*": 89, "a*": 0, "b*": 7, "C*": 7}, "sunlight_absorbed_by_an_opaque_piece_percent": 22, "daylight_through_a_10_nm_film_percent": 41, "width_of_hyperbolic_range_eV": 0.0, "absorption_of_a_small_sphere_in_water_um2_per_um3": {"400 to 700 nm": 30, "700 to 1350 nm": 2.6}, "mean_interband_ε2_from_800_to_2500_nm": 37}, "structure": {"cell": {"a": 9.824, "b": 3.687, "c": 7.005, "beta": 109.67}, "sites": [["Ca", "2a", 0, 0, 0], ["Mg", "2c", 0, 0, 0.5], ["Ag", "4i", 0.3291, 0, 0.1933], ["Ag", "4i", 0.3352, 0, 0.6446]], "relaxed_in": "r²SCAN", "starting_structure": "a calculated one from the Alexandria database"}, "ground_state": {"method": "r²SCAN", "program": "dft", "energy_above_hull_meV_per_atom": 77, "magnetic_order": "none"}, "notes_on_the_results": {"notes": ["The free electrons' plasma energy is 6.10 eV (6.3 nearly perpendicular to the bc plane, 6.3 along b and 5.7 at 4° from c). The plasmon is given for light polarised in the direction in which the crystal conducts best. That polarisation's ε₁ first rises through zero at 6.74 eV, but with an ε₂ of 2.3 that is too damped to count as a plasmon. With such a loss a zero counts only if its width is under a fifth of its energy, and this one's width is 3.95 eV. The lowest zero that is sharp, or has little loss, is the plasmon at 9.20 eV.", "Up to 8 eV, the mean ε₂ of the transitions between bands has a local peak of 4.1 at 4.6 eV. For light polarised in the direction in which the crystal conducts best, the ε₂ of the transitions between bands is already over 1 at 0.3 eV, the lowest energy that is looked at, so no onset is given. A clear window, in which it stays under 1 just above the plasmon, is looked for only where the plasmon lies under 5 eV.", "Between 0.5 and 5 eV, a small sphere of it in water absorbs with its most prominent peak at 3.65 eV, where its cross-section for each volume is 114 μm² per μm³ and ε is −2.8 + 2.7i for the polarisation that absorbs most. The sphere's plasmon needs ε₁ near −3.5 and a small ε₂.", "From 7.31 eV to 8 eV, the highest that is looked at, ε₁ is negative for one polarisation and positive for another, and that is the widest of several such stretches. But to count as hyperbolic it has to be larger in size than ε₂ in both, and no such range is 0.05 eV wide. Within that stretch it comes nearest at 7.52 eV, where ε is −0.38 + 2.5i along b and 0.31 + 2.5i nearly perpendicular to the ab plane."]}, "run_times": {"this_property": ["r²SCAN single point with independent-particle optics (6 atoms, 576 k-points, 90 bands, k·p interpolation between the k-points): 3.5 min on 4 vCPUs (Intel Xeon)."]}}